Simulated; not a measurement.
{"property": "capture of carriers at a defect's level", "host": "zinc-blende GaAs", "formula": "GaAs", "space_group": "F-43m", "defect": "Cu on a site of Ga next to Zn on a site of Ga", "symbol": "Cu_Ga–Zn_Ga", "level": "(-1/-2)", "series": ["Capture at the levels of Cu_Ga–Zn_Ga in zinc-blende GaAs", "Capture at the (-1/-2) level of Cu_Ga in zinc-blende GaAs, alone and with a neighbouring defect", "Capture at the (-1/-2) level of Zn_Ga in zinc-blende GaAs, alone and with a neighbouring defect"], "method": "Every value is calculated by DFT, and not measured, in our plane-wave PAW DFT code. Each is under its method's name: the screened hybrid HSE06; DD-r²SCAN, which is r²SCAN with a share of 1/ε∞ = 0.086 of unscreened exact exchange; the middle-range hybrid HISS; or plain r²SCAN, whose gap is too narrow. The cell has 216 sites, on r²SCAN's lattice, with one mean-value k-point and smooth cutoffs centred on 360 eV (HSE06 and HISS) and 450 eV (DD-r²SCAN and r²SCAN). The defect's runs and the band edges take large frozen cores for As. Each charge's start came from a search of many sites, shapes and spins in r²SCAN and HSE06, on an earlier build. HSE06 relaxed those starts. To find two states that a downhill path joins, one charge's structure is then given the other charge and relaxed. Each method relaxed both states at those spins, and followed each along the line through the minima, with closed shells kept unpolarised. Lower electronic states were searched for at both minima's structures, and not at the other points. The points take a looser SCF tolerance than the default, which moved a test's energy by under 0.2 meV. Where the carrier leaves its orbital on the defect, the difference of the two curves is extended as a straight line. Levels have Kumagai and Oba's correction (Phys. Rev. B 89, 195205), and count from that method's own band edges. The ions beyond the cell are added, as a second vibration that a point charge displaces, to the relaxation energies, Huang–Rhys factors, light, barriers and cross-sections. Cross-sections follow Alkauskas, Yan and Van de Walle (Phys. Rev. B 90, 075202), on each method's anharmonic curves. All take HSE06's electron–phonon coupling with the bands within 26 meV of the edge, uncorrected for the cell's charge, and a point charge's Sommerfeld factor at HSE06's harmonic mean mass. That analysis is by our own code. There is no spin–orbit coupling, dispersion term, vibrational entropy or narrowing of the gap by vibrations.", "lab_check": {"result": "This kind missed most of the marks that were set before it was compared with measurements. Only its levels passed. The figures are HSE06's, mostly for Si, Ge and GaN, and no gate oxide or silicon nitride was checked.", "levels": "Passed in HSE06 and DD-r²SCAN, and missed in the other two. 55 of 57 were found, and missed by 0.13 eV on average (10% of the gap), and by up to 0.67. DD-r²SCAN's missed by 0.13, HISS's by 0.18 and r²SCAN's by 0.28. Differences within a host missed by 0.14 eV, which is 90% of their mean size, though those over 0.2 eV had the right sign in 93% of pairs. The only three in oxides (Ga₂O₃ and ZnO) were all about 0.4 eV too shallow (34 to 71% of their depth). HSE06's gaps of GaN and AlN are 8% too narrow, and the other hybrids' 5 to 16% too wide. Oxides' gaps may be further off.", "relaxation_energies": "Missed. 20 were too large by 0.17 eV on average (53% of the measured mean), as an offset and not a factor, and the other hybrids' were larger still. In GaN about 0.07 eV of that comes from how the measured ones are defined. Changes within a host were good to 28%, and those over 0.1 eV had the right sign in 96% of pairs. Ten phonon energies were 37% too low, largely as they leave out the ions beyond the cell.", "light": "Missed. All 16 energies were too low, by 0.45 eV on average (17%; DD-r²SCAN's missed by 12% and HISS's by 11%) and by up to 1.3 in ZnO, though changes over 0.2 eV within a host all had the right sign. Ten widths in GaN were within 11% on average, but their order was unreliable.", "cross_sections": "Missed badly. 30 of 44 got a value. The 16 that release under three times their relaxation energy were off by a median factor of 10, and by up to 10⁵. The other 14 were off by a median factor of about 6,000, and by up to 10¹⁰ or more, nearly all too low, as were all 7 at attractive centres.", "barriers": "Missed. The cross-sections' own had a value for only 11, which missed by 0.02 eV on average, or as much as their size. Of the 16 classical barriers on the curves, 8 were under 0.1 eV, and the rest were 0.12 to 2.3 eV. So a high barrier or a small cross-section here doesn't show that the real capture is slow."}, "known_error": "A random sample, of 69 levels of 25 defects, was repeated in HSE06 in a cell about twice as large, at one k-point. In gaps over 2 eV the levels moved by 0.3% of the gap on average, the relaxation energies by 1.5% of their mean and the barriers by 5% of theirs. In narrower gaps those were 1.3%, 7% and 27%, the last mostly in a few cases. Cross-sections typically moved under twofold, but at worst by over 10⁵ (in Ge). By the later, fuller set of those repeats, about one in nine distances between the minima, and one in seven Huang–Rhys factors, moved by 10% or more. Searching 26 crossings in all coordinates changed their barriers by about 20% of their mean, and lowered 5 by over 0.1 eV. In a small cell, VASP's HSE06 repeated 172 sums of the two relaxation energies to 0.3% of their mean in the wider gaps, and to 0.5% in the narrower. In one more it ended in another electronic state, and was 55% higher. A barrier that rests on an extended curve is rough. Searching 61 defects again, with three times the random moves, found a lower state at 7 of their 183 stable charges (4%).", "definitions": "Q is the mass-weighted distance along the straight line from the higher charge's minimum (x = 0) to the lower's (x = 1). A charge's relaxation energy is its energy at the other's structure above its own minimum. Its phonon energy is from the cell's curvature along Q about that minimum, and its Huang–Rhys factor counts the phonons in its relaxation. A barrier on the curves is the least classical energy at which the two states meet, with the carrier at its band's edge. Tunnelling or a crossing off the line can make a real activation energy far lower, and a repulsive centre's field adds to it. Marcus's is (released − λ)²/4λ, for the mean relaxation energy λ, where the two are within twofold. A capture is inverted if it releases more than the final charge's relaxation energy. Light's energies are vertical ones, between the level and that band's edge. They're given where they lie in the gap and both charges keep the carrier on the defect, and don't show that it glows. A width is at half height, for a Gaussian. It takes one vibration along the line for all those in the cell, and so is narrower than they would give wherever soft and stiff ones both take part. A cross-section is for direct capture by many phonons alone, into one final structure, and is the coefficient over √(3kT/m), with the density-of-states mass. It leaves out capture through excited or hydrogen-like states, other vibrations, Auger capture and light, so a real one can be far larger. The carrier is taken to be in its band, though many oxides trap holes by themselves. A host's atom between the sites, with an empty site beside it, has sometimes just swung aside by about 1 Å, with its bonds whole. A small v is a vacancy.", "notes_with_values_in_HSE06_unless_they_name_another_method": ["Some of these results are doubtful; see the notes after them."], "band_gap_eV": {"HSE06": 1.35, "DD-r²SCAN": 1.35, "HISS": 1.72, "r²SCAN": 0.96}, "level_above_valence_band_eV": {"HSE06": 0.4, "DD-r²SCAN": 0.46, "HISS": 0.45, "r²SCAN": 0.37}, "distance_between_the_minima_u½Å": {"HSE06": 1.72, "DD-r²SCAN": 1.54, "HISS": 1.86, "r²SCAN": 1.34}, "longest_move_of_an_atom_Å": {"HSE06": 0.06, "DD-r²SCAN": 0.05, "HISS": 0.07, "r²SCAN": 0.05}, "part_of_each_relaxation_energy_from_ions_beyond_the_cell_eV": 0.01, "states": [{"charge": -1, "net_spin_μB": 2, "structure_in_HSE06": "One Zn lies on a 4-fold site of Ga, with 4 As at 2.44 to 2.47 Å. One Cu lies on a 4-fold site of Ga, with 4 As at 2.36 to 2.41 Å. Those two atoms are 3.97 Å apart.", "relaxation_energy_eV": {"HSE06": 0.07, "DD-r²SCAN": 0.06, "HISS": 0.09, "r²SCAN": 0.05}, "phonon_energy_meV": {"HSE06": 12, "DD-r²SCAN": 13, "HISS": 14, "r²SCAN": 13}, "Huang_Rhys_factor": {"HSE06": 4.5, "DD-r²SCAN": 3.9, "HISS": 5.8, "r²SCAN": 3.1}}, {"charge": -2, "net_spin_μB": 1, "structure_in_HSE06": "One Zn lies on a 4-fold site of Ga, with 4 As at 2.44 to 2.48 Å. One Cu lies on a 4-fold site of Ga, with 4 As at 2.38 to 2.39 Å. Those two atoms are 3.93 Å apart.", "relaxation_energy_eV": {"HSE06": 0.08, "DD-r²SCAN": 0.07, "HISS": 0.1, "r²SCAN": 0.05}, "phonon_energy_meV": {"HSE06": 13, "DD-r²SCAN": 14, "HISS": 15, "r²SCAN": 14}, "Huang_Rhys_factor": {"HSE06": 5.1, "DD-r²SCAN": 4.3, "HISS": 6.5, "r²SCAN": 3.3}}], "electron_capture": {"reaction": "Cu_Ga–Zn_Ga(-1) + e⁻ → Cu_Ga–Zn_Ga(-2)", "centre": "repulsive", "energy_released_eV": {"HSE06": 0.95, "DD-r²SCAN": 0.88, "HISS": 1.27, "r²SCAN": 0.59}, "barrier_rests_on_an_extended_curve_in": "HSE06, DD-r²SCAN, HISS and r²SCAN", "barrier_on_the_curves_eV": {"HSE06": 2.23, "DD-r²SCAN": 2.22, "HISS": "over 2.5", "r²SCAN": 1.22}, "Marcus's_barrier_eV": {"HSE06": "over 2.5", "DD-r²SCAN": "over 2.5", "HISS": "over 2.5", "r²SCAN": 1.42}, "emitted_light_eV": {"HSE06": 0.87, "DD-r²SCAN": 0.82, "HISS": 1.17, "r²SCAN": 0.54}, "its_width_at_0_K_eV": {"HSE06": 0.09, "DD-r²SCAN": 0.09, "HISS": 0.1, "r²SCAN": 0.08}, "absorbed_light_that_frees_the_carrier_eV": {"HSE06": 1.02, "DD-r²SCAN": 0.94, "HISS": 1.36, "r²SCAN": 0.64}, "doubts_on_the_cross_section": "In HSE06 the capture releases over three times its relaxation energy, where one vibration gives far too little, and other routes usually take over. The coupling is that of one of several orbitals of nearly the same energy, so the carrier's own may differ.", "direct_multiphonon_cross_section_at_300_K_cm²": {"HSE06": "under 1e-24", "DD-r²SCAN": "under 1e-24", "HISS": "under 1e-24", "r²SCAN": "under 1e-24"}, "in_HSE06": {"coupling_eV_per_u½Å": 0.0014, "coupling_taken_at": "Cu_Ga–Zn_Ga(-2)", "Sommerfeld_factor_at_300_K": 0.24}}, "hole_capture": {"reaction": "Cu_Ga–Zn_Ga(-2) + h⁺ → Cu_Ga–Zn_Ga(-1)", "centre": "attractive", "energy_released_eV": {"HSE06": 0.4, "DD-r²SCAN": 0.46, "HISS": 0.45, "r²SCAN": 0.37}, "barrier_rests_on_an_extended_curve_in": "HSE06, DD-r²SCAN, HISS and r²SCAN", "barrier_on_the_curves_eV": {"HSE06": 0.53, "DD-r²SCAN": 0.82, "HISS": 0.47, "r²SCAN": 0.6}, "Marcus's_barrier_eV": {"HSE06": 0.38, "DD-r²SCAN": 0.63, "HISS": 0.32, "r²SCAN": 0.49}, "emitted_light_eV": {"HSE06": 0.33, "DD-r²SCAN": 0.4, "HISS": 0.36, "r²SCAN": 0.32}, "its_width_at_0_K_eV": {"HSE06": 0.08, "DD-r²SCAN": 0.08, "HISS": 0.09, "r²SCAN": 0.07}, "absorbed_light_that_frees_the_carrier_eV": {"HSE06": 0.48, "DD-r²SCAN": 0.53, "HISS": 0.55, "r²SCAN": 0.42}, "no_cross_section": "No usable electron–phonon coupling was obtained."}, "agreement_between_methods": {"the_level_lies": {"in the gap's lower half": "HSE06, DD-r²SCAN, HISS and r²SCAN"}, "the_lower_barrier_on_the_curves_is": {"the hole's": "HSE06, DD-r²SCAN, HISS and r²SCAN"}, "the_electron's_capture_is": {"inverted": "HSE06, DD-r²SCAN, HISS and r²SCAN"}, "the_hole's_capture_is": {"inverted": "HSE06, DD-r²SCAN, HISS and r²SCAN"}, "range_of_λ_among_the_hybrids_as_percent_of_its_mean": 42}, "atoms_in_HSE06": {"orbital_that_takes_the_carrier": "By Löwdin's projections at x = 0.5 and one k-point, which can make like atoms differ, it has 18% on As4 (mostly p), 9% on Cu1 (mostly d), 7% on As2 (mostly p) and 5% on As3 (mostly p), and 23% on the half of the atoms that is furthest from the defect.", "bonds_and_near_distances_that_change_most_Å_from_-1_to_-2": ["As3–Ga1 2.444 → 2.412", "As4–Ga2 2.460 → 2.429", "As2–Ga4 2.456 → 2.426", "As4–Ga3 2.453 → 2.425", "As4–Cu1 2.405 → 2.379", "As1–Cu1 2.363 → 2.381"], "columns": "atom | place at x = 0, in Å from the defect's middle | move to x = 1, in Å | moments at x = 0 and 1, in μB | Bader charges likewise", "nearest_atoms": ["Zn1 | -1.39 0.00 1.41 | 0.04 -0.01 -0.03 | 0.04 0.04 | 0.59 0.60", "Cu1 | 1.39 0.00 -1.41 | 0.03 0.00 0.02 | 0.30 0.22 | 0.22 0.23", "As1 | 0.02 1.37 -2.76 | 0.00 -0.01 0.01 | 0.03 0.01 | -0.75 -0.74", "As2 | 2.80 -1.42 -2.73 | -0.05 -0.03 0.00 | 0.18 0.12 | -0.67 -0.68", "As3 | 0.07 -1.41 0.00 | -0.01 -0.02 -0.05 | 0.30 0.24 | -0.62 -0.64", "As4 | 2.80 1.33 0.02 | -0.02 0.03 -0.01 | 0.19 0.01 | -0.67 -0.74", "As5 | -2.82 1.40 0.01 | 0.01 0.00 0.00 | 0.01 0.00 | -0.81 -0.81", "As6 | 0.00 1.39 2.85 | 0.01 0.01 -0.02 | 0.02 0.00 | -0.80 -0.81", "As7 | -2.81 -1.44 2.83 | 0.01 0.01 -0.01 | 0.05 0.04 | -0.79 -0.79", "Ga1 | -1.37 -2.82 -1.38 | 0.00 -0.03 0.00 | 0.03 0.01 | 0.79 0.80", "Ga2 | 1.41 2.78 1.44 | 0.05 0.02 0.01 | 0.02 0.00 | 0.80 0.80", "Ga3 | 4.21 2.77 -1.38 | 0.00 0.02 0.05 | 0.02 0.01 | 0.80 0.80", "Ga4 | 1.42 -2.83 -4.19 | 0.01 -0.03 -0.01 | 0.02 0.00 | 0.80 0.80"]}, "curves_in_HSE06": {"columns": "x | Q in u½Å | the cell's energy in eV above its own minimum, of Cu_Ga–Zn_Ga(-1) | of Cu_Ga–Zn_Ga(-2). Brackets mark a point that the curve leaves out, as one charge's electrons are changing their state there or before it, and a dash one that wasn't obtained.", "points": ["-6.90 | -11.83 | 2.585 | –", "-5.03 | -8.63 | 1.393 | –", "-3.31 | -5.68 | 0.603 | –", "-1.65 | -2.83 | 0.148 | (0.399)", "0.00 | 0.00 | 0.000 | 0.063", "0.25 | 0.43 | 0.003 | 0.035", "0.50 | 0.86 | 0.013 | 0.016", "0.75 | 1.29 | 0.029 | 0.004", "1.00 | 1.72 | 0.050 | 0.000", "2.49 | 4.27 | (0.297) | 0.142", "4.05 | 6.95 | (0.800) | 0.602", "5.65 | 9.69 | – | 1.399", "7.34 | 12.59 | – | 2.595"]}, "host_crystal": {"primitive_cell_Å": ["2.8340 -2.8341 0.0000", "-2.8340 0.0000 -2.8340", "2.8340 2.8341 0.0000"], "supercell_matrix": [[3, 6, 3], [3, 0, 3], [3, 0, -3]], "nearest_image_Å": 17, "means_over_directions_in_r²SCAN": {"optical_permittivity": 11.67, "static_permittivity": 13.6, "mean_longitudinal_optical_phonon_meV": 36}, "masses_of_one_band_and_valley_in_HSE06": {"electron": {"density_of_states": 0.061, "harmonic_mean": 0.061}, "hole": {"density_of_states": 0.58, "harmonic_mean": 0.13}}}, "notes_on_the_results": {"notes_with_values_in_HSE06_unless_they_name_another_method": ["In the search for starts Cu_Ga–Zn_Ga(-1) had another spin within 0.1 eV, so its spin is undecided.", "In r²SCAN the search's lowest Cu_Ga–Zn_Ga(-1) had a net spin of 0 μB, but that method's values here are at HSE06's spin.", "In the search for starts this pair at -2 lay above its separated parts at every Fermi level, so there it isn't bound, and would last only while they can't move.", "In r²SCAN the carrier's orbital reaches across much of the cell, so its values may depend on the cell's size.", "In this host bonds that should be equal can come out slightly unequal. "]}, "run_times": ["HSE06 relaxation and search for lower electronic states in our DFT code, 3 runs (216 atoms): 47 to 93 s each on one H100.", "HSE06 in our DFT code: both charges' relaxations, the points of both curves, and the searches for lower electronic states (216 atoms): 509 s on one H100.", "HSE06 relaxation of the perfect supercell, and band edges in the primitive cell, in our DFT code (216 atoms): 17 s on one H200.", "HSE06 electron–phonon couplings with the band edges in our DFT code (216 atoms): 334 s on one H100.", "DD-r²SCAN in our DFT code: both charges' relaxations, the points of both curves, and the searches for lower electronic states (216 atoms): 627 s on one H100.", "DD-r²SCAN relaxation of the perfect supercell, and band edges in the primitive cell, in our DFT code (216 atoms): 23 s on one H100.", "HISS in our DFT code: both charges' relaxations, the points of both curves, and the searches for lower electronic states (216 atoms): 627 s on one H100.", "HISS relaxation of the perfect supercell, and band edges in the primitive cell, in our DFT code (216 atoms): 28 s on one H200.", "r²SCAN in our DFT code: both charges' relaxations, the points of both curves, and the searches for lower electronic states (216 atoms): 3,130 s on 32 vCPUs (Intel Xeon 6975P-C).", "r²SCAN relaxation of the perfect supercell, and band edges in the primitive cell, in our DFT code (216 atoms): 41 s on 32 vCPUs (AMD EPYC)."]}